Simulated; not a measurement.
{"material": "amorphous Zn₇₃Al₂₇ oxide", "nominal_atomic_percent": {"Al": 12.65, "O": 53.16, "Zn": 34.19}, "how_its_cells_were_made": "The learned potential PET-MAD-S 1.6 cooled 6 melts of about 98 atoms (starting temperature 3100 to 3600 K) at 68 to 80 K/ps, with its pressure corrected to DFT's, to 45% of their starting temperature, and then to 300 K in a few ps. VASP, in r²SCAN+rVV10 without spin, then relaxed each glass's atoms and volume at 0 K. Springs kept the hot anions from pairing. So fast a quench leaves more disorder than a real glass has, and the composition may really crystallise or unmix.", "cell": "Number 6 of 6. One cell's values scatter about the glass's.", "atoms_in_the_cell": {"Al": 12, "O": 51, "Zn": 33}, "structure": {"method": "A learned potential's quench, last relaxed in r²SCAN+rVV10 by our DFT code.", "cubic_cell_side_angstrom": 10.34, "positions_angstrom": {"Al": [[7.2, 3.81, 9.16], [1.7, 9.31, 1.86], [5.48, 9.88, 0.24], [1.31, 2.14, 2.26], [5.29, 9.34, 3.5], [1.46, 3.55, 7.69], [8.73, 0.95, 0.28], [3.05, 8.75, 5.83], [8.43, 6.27, 0.59], [0.32, 2.36, 5.35], [8.94, 8.83, 2.27], [3.64, 6.93, 3.74]], "O": [[5.23, 10.22, 1.98], [0.47, 3.05, 3.55], [0.31, 5.89, 3.55], [9.32, 1.19, 4.88], [4.64, 8.39, 10.14], [9.81, 0.11, 9.41], [2.11, 9.89, 0.27], [8.42, 0.12, 1.88], [4.81, 5.82, 0.78], [7.15, 6.99, 5.19], [4.83, 3.15, 1.08], [9.31, 8.71, 3.99], [3.18, 2.41, 3.22], [10.15, 2.34, 7.17], [3.41, 9.61, 7.29], [6.3, 2.12, 3.8], [7.28, 4.87, 2.84], [5.31, 4.69, 5.54], [1.48, 7.85, 8.66], [6.21, 7.18, 7.94], [7.99, 4.52, 7.75], [3.27, 5.24, 3.4], [1.54, 1.03, 5.6], [2.23, 2.13, 8.58], [1.39, 0.39, 2.84], [9.66, 5.17, 1.21], [7.22, 5.2, 10.24], [8.59, 3.99, 5.04], [4.29, 2.14, 6.04], [6.63, 9.9, 4.51], [0.51, 4.55, 8.85], [2.97, 4.62, 7.98], [2.04, 3.14, 0.96], [8.84, 9.1, 7.12], [9.92, 6.48, 6.53], [10.23, 1.9, 0.94], [2.6, 7.97, 2.65], [5.18, 7.6, 3.16], [5.58, 3.32, 8.69], [7.93, 7.48, 1.78], [7.13, 9.93, 9.85], [7.26, 1.33, 7.02], [1.45, 3.72, 5.9], [3.9, 9.67, 4.54], [3.71, 7.16, 5.49], [7.84, 2.31, 9.86], [1.31, 8.6, 5.53], [2.18, 6.12, 0.57], [8.98, 7.22, 9.53], [0.16, 8.43, 1.5], [4.68, 0.76, 9.59]], "Zn": [[9.47, 5.74, 8.3], [0.28, 8.2, 7.2], [5.48, 6.61, 6.23], [7.57, 8.46, 8.58], [3.3, 4.55, 1.39], [7.9, 8.79, 5.46], [5.53, 6.52, 9.53], [0.28, 3.76, 0.25], [0.11, 8.62, 9.84], [7.92, 0.99, 3.6], [5.92, 1.16, 5.59], [3.91, 2.56, 9.77], [6.33, 1.28, 8.7], [4.93, 1.79, 2.37], [1.17, 1.12, 9.85], [6.1, 4.49, 1.4], [2.93, 1.11, 7.06], [0.8, 6.44, 1.79], [9.28, 4.42, 3.15], [8.33, 2.93, 6.67], [6.9, 6.71, 3.28], [0.09, 7.24, 4.78], [0.31, 10.11, 4.59], [9.22, 0.63, 7.5], [8.25, 5.65, 6.0], [2.92, 0.92, 4.31], [1.58, 4.65, 4.27], [3.97, 3.6, 4.56], [3.12, 9.14, 9.09], [3.67, 7.34, 1.07], [6.71, 3.89, 4.44], [2.06, 5.98, 8.98], [4.56, 3.88, 7.18]]}}, "density": {"method": "The volume that VASP's r²SCAN+rVV10 gave after the learned potential's quench.", "known_error": "It was 4% from the measured density (root mean square) in 45 oxide glasses and dense films.", "g_per_cm3": 4.95}, "thermal_conductivity": {"method": "Calculated by the harmonic theory of Allen and Feldman, in r²SCAN+rVV10 without spin, by our plane-wave PAW DFT code. That relaxed the cell's atoms again at its volume, to 0.003 eV/Å, and found its force constants by perturbation theory, at 500 eV and Γ. They were interpolated to 4×4×4 wavevectors, with the long-ranged forces of the Born charges. A mode's diffusivity sums its couplings to the others by the heat flux, and we gave that sum's delta function a Gaussian's standard deviation of 1.1 meV, which is four spacings of the lower half of the modes. The modes have Bose–Einstein statistics, and the structure is frozen at every temperature. Anharmonicity, the long free paths of sound waves, any electrons' heat and a film's interfaces are left out.", "known_error": "It usually reads low, and it failed its check on films. For about 55 bulk oxide glasses at room temperature, it gave a median 0.8 of the measured value, and 0.65 to 1.1 for eight in ten. About a quarter of those were measured as diffusivities, which we multiplied by our own heat capacities. For 19 oxide and nitride films the median was 0.8 too, but that range was 0.5 to 1.6, and it predicted the changes between one laboratory's films no better than assuming none. In–Zn and In–Ga–Zn oxides read 0.45 to 0.75, and no oxide of Hf or Zr could be checked. Other temperatures are nearly unchecked, and the cold values can be much lower still, as Si₃N₄'s was at 100 K.", "at_300_k_w_per_m_k": 0.822, "along_x_y_and_z_at_300_k_w_per_m_k": [0.772, 0.868, 0.827], "by_temperature_w_per_m_k": {"100 K": 0.449, "150 K": 0.597, "200 K": 0.7, "250 K": 0.772, "300 K": 0.822, "400 K": 0.884, "500 K": 0.919, "600 K": 0.94}}, "dielectric_response": {"method": "Perturbation theory in r²SCAN+rVV10 by our DFT code, on a shifted 2×2×2 mesh, with the ions' part from the harmonic modes at Γ. One soft mode can dominate that part in a cell.", "known_error": "These weren't themselves checked against measurements. In 356 oxide cells both constants were a median 2% above those of a method in VASP, whose static constant erred by about 25% against measured oxides. That one was 1.6 to 1.8 times too high for five of nine films with much La or Zr, and only 0.4 to 0.6 of the four highest measured constants, those of Nb₂O₅, SrTa₂O₆, LaLuO₃ and a bismuth borate.", "electronic_dielectric_constant": 3.7, "static_dielectric_constant": 12.5, "mean_born_charges_e": {"Al": 2.78, "O": -1.99, "Zn": 2.06}}, "run_times": ["r²SCAN+rVV10 relaxation, perturbation theory with a field and Allen–Feldman sums in our DFT code (96 atoms): 440 s on 16 vCPUs (AMD EPYC)."]}